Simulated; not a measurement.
{"formula": "Zr2Se", "space_group": "Pnnm", "property": "orbital make-up of the electronic states", "method": {"name": "r²SCAN, with Löwdin's projections of the states", "program": "our DFT code", "known_error": "In our tests on 61 crystals, our DFT code and VASP agreed within 0.05 eV on a centre and 1 point on a share nine times in ten, but another choice of orbitals often changes a share by 10 to 60% of itself, and typically moves a centre by 0.1 eV, or by 0.3 for an early metal's d and 0.7 for a metal's p."}, "notes": ["Our DFT code projects the states on free atoms' orbitals, made orthogonal by Löwdin's method, and our own script averages over energy, so counts and shares are approximate.", "A shell's centre is the mean energy of the middle 80% of its filled states, over all its element's atoms, and its marks are the means around their 10% and 90% points. Its count includes its share of the bonds, so a formally empty shell has one too.", "Energies are from the Fermi level, and states are counted down to −17 eV. A shell may have gaps between its marks, so its centre is a mean and needn't be a level. Weight in a distant band can pull a mark far out, and the centre too.", "Densities of states are of both spins, and are converged to about 5%, except beside narrow peaks and in dips. Those at the Fermi level are averaged over about 0.1 eV, so beside a steep edge they take in its tail.", "The rest of the states lies in shells that aren't named, such as most elements' outer s, or in no orbital, as between the atoms. Most metals' empty p shells aren't projected on, so their neighbours' counts and shares take in part of that weight.", "These states are calculated without spin–orbit coupling, which would split Se 4p."], "caution": "The crystal's structure or ground state is in some doubt; see the notes after the results.", "structure": {"cell": {"a": 12.695, "b": 15.857, "c": 3.624}, "sites": [["Zr", "4g", 0.0322, 0.1105, 0], ["Zr", "4g", 0.0843, 0.5805, 0], ["Zr", "4g", 0.3002, 0.7038, 0], ["Zr", "4g", 0.3509, 0.4767, 0], ["Zr", "4g", 0.378, 0.9236, 0], ["Zr", "4g", 0.4213, 0.247, 0], ["Se", "4g", 0.078, 0.293, 0], ["Se", "4g", 0.1833, 0.8491, 0], ["Se", "4g", 0.2534, 0.0801, 0]], "relaxed_in": "r²SCAN", "starting_structure": "a measured one from the Crystallography Open Database"}, "values": {"filled_shells": {"Zr 4d": {"electrons_per_atom": 3.2, "centre_eV": -1.92, "lower_mark_eV": -6.5, "upper_mark_eV": -0.3}, "Se 4p": {"electrons_per_atom": 4.4, "centre_eV": -5.5, "lower_mark_eV": -6.7, "upper_mark_eV": -3.9}}, "states_at_the_fermi_level_per_eV_per_atom": 0.6, "mean_states_per_eV_per_atom_in_ranges_from_the_fermi_level": {"−1.5 to 0 eV": 0.88, "−0.3 to 0 eV": 0.71, "0 to 0.3 eV": 0.47, "0 to 1.5 eV": 0.58}, "shares_at_the_fermi_level_percent": {"Zr 4d": 89, "Se 4p": 3, "the rest": 8}, "states_at_the_fermi_level_per_eV_per_atom_of_its_element": {"Zr 4d": 0.8, "Se 4p": 0.053}}, "ground_state": {"method": "r²SCAN", "program": "our DFT code", "energy_above_hull_meV_per_atom": 0, "magnetic_order": "none"}, "notes_on_the_results": {"notes": ["Within 1.5 eV of the Fermi level the density of states, per eV and atom and averaged over about 0.1 eV, is highest (1.13) at −1.20 eV. It stays above half of that from −1.83 to +0.03 eV. Within 1.5 eV of the Fermi level it is lowest (0.42) at +0.25 eV.", "The remaining notes are on the crystal's structure and ground state.", "Learned potentials relaxed some other structures of this formula and put them higher, and DFT didn't calculate them, so one may still be lower."]}, "run_times": {"this_property": ["Our DFT code, r²SCAN single point with density of states (36 atoms, 90 k-points, 540-point k-mesh for the density of states): 4.8 min on 16 vCPUs (AMD EPYC)."]}}